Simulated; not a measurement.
{"formula": "Ti3Zn2In", "space_group": "P4/mmm", "property": "orbital make-up of the electronic states", "method": {"name": "r²SCAN, with Löwdin's projections of the states", "program": "our DFT code", "known_error": "In our tests on 61 crystals, our DFT code and VASP agreed within 0.05 eV on a centre and 1 point on a share nine times in ten, but another choice of orbitals often changes a share by 10 to 60% of itself, and typically moves a centre by 0.1 eV, or by 0.3 for an early metal's d and 0.7 for a metal's p."}, "notes": ["Our DFT code projects the states on free atoms' orbitals, made orthogonal by Löwdin's method, and our own script averages over energy, so counts and shares are approximate.", "A shell's centre is the mean energy of the middle 80% of its filled states, over all its element's atoms, and its marks are the means around their 10% and 90% points. Its count includes its share of the bonds, so a formally empty shell has one too.", "In our tests against measurement (in arXiv:1505.05245 and arXiv:2007.11150), r²SCAN put the d states of Zn and Cd 1.6 to 3.2 eV too high.", "Energies are from the Fermi level, and states are counted down to −17 eV. A shell may have gaps between its marks, so its centre is a mean and needn't be a level. Weight in a distant band can pull a mark far out, and the centre too.", "Densities of states are of both spins, and are converged to about 5%, except beside narrow peaks and in dips. Those at the Fermi level are averaged over about 0.1 eV, so beside a steep edge they take in its tail.", "The rest of the states lies in shells that aren't named, such as most elements' outer s, or in no orbital, as between the atoms. Most metals' empty p shells aren't projected on, so their neighbours' counts and shares take in part of that weight.", "These states are calculated without spin–orbit coupling, which would split In 5p.", "The remaining notes are on the crystal's structure and ground state.", "r²SCAN can give a metal moments that are too large, or that the real one lacks, and can choose the wrong order."], "caution": "The crystal's structure or ground state is in some doubt; see the notes after the results.", "values": {"filled_shells": {"Ti 3d": {"electrons_per_atom": 3.1, "centre_eV": -1.47, "lower_mark_eV": -4.1, "upper_mark_eV": -0.3}, "Zn 3d": {"electrons_per_atom": 9.9, "centre_eV": -7.19, "lower_mark_eV": -7.5, "upper_mark_eV": -6.9}, "In 5s": {"electrons_per_atom": 1.1, "centre_eV": -6.45, "lower_mark_eV": -9.4, "upper_mark_eV": -2.7}, "In 5p": {"electrons_per_atom": 2.5, "centre_eV": -3.37, "lower_mark_eV": -7.6, "upper_mark_eV": -1.1}}, "states_at_the_fermi_level_per_eV_per_atom": 0.4, "mean_states_per_eV_per_atom_in_ranges_from_the_fermi_level": {"−1.5 to 0 eV": 0.77, "−0.3 to 0 eV": 0.54, "0 to 0.3 eV": 0.33, "0 to 1.5 eV": 0.8}, "shares_at_the_fermi_level_percent": {"Ti 3d": 80, "In 5p": 5, "Zn 3d": 1, "the rest": 13}, "states_at_the_fermi_level_per_eV_per_atom_of_its_element": {"Ti 3d": 0.65, "Zn 3d": 0.012, "In 5s": 0.009, "In 5p": 0.13}}, "structure": {"cell": {"a": 2.878, "c": 12.069}, "sites": [["Ti", "1a", 0, 0, 0], ["Ti", "2g", 0, 0, 0.3119], ["Zn", "2h", 0.5, 0.5, 0.1576], ["In", "1d", 0.5, 0.5, 0.5]], "relaxed_in": "r²SCAN", "starting_structure": "a calculated one from the Alexandria database"}, "ground_state": {"method": "r²SCAN", "program": "our DFT code", "energy_above_hull_meV_per_atom": 16, "magnetic_order": "antiferromagnetic", "kind_of_order_is_decided_in_this_method": false}, "notes_on_the_results": {"notes": ["Within 1.5 eV of the Fermi level the density of states, per eV and atom and averaged over about 0.1 eV, is highest (1.49) at the upper end of that range. Within 1.5 eV of the Fermi level it is lowest (0.31) at +0.20 eV.", "The remaining notes are on the crystal's structure and ground state.", "The magnetic order is undecided, since the lowest states are too close to rank with confidence."]}, "run_times": {"this_property": ["Our DFT code, r²SCAN single point with density of states (12 atoms, 432 k-points, 1,587-point k-mesh for the density of states, spin-polarised): 34 s on 16 vCPUs (AMD EPYC)."]}}